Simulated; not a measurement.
{"series": "Bi in silicides, on a non-metal's site", "what_changes": "the host", "about": "These values are gathered from the members' own records, and the series may have further members that aren't given here. A pair of members is compared in the methods that have both. The methods disagree on it if two put it in opposite orders, each by more than any stated margin, and it's otherwise too close to tell if one is within that margin. Signs are counted likewise. A percentage is null where the mean size is within the margin. Agreement between methods doesn't show that they're right.", "quantities": [{"quantity": "the solution energy from the guest's element, with the replaced atom going to its own pure element, in eV", "methods_and_checks": [{"for": ["C49 TiSi₂ (Si site)", "TiSi (Si site)", "TiSi₂ (Si site)", "Ti₅Si₃ (Si site)", "CoSi₂ (Si site)", "NiSi (Si site)", "NiSi₂ (Si site)", "Ni₂Si (Si site)", "Ni₃Si (Si site)", "ZrSi₂ (Si site)", "NbSi₂ (Si site)", "MoSi₂ (Si site)", "Mo₃Si (Si site)", "Pd₂Si (Si site)", "TaSi₂ (Si site)", "WSi₂ (Si site)", "IrSi (Si site)"], "about": "Calculated in the DFT code at 0 K, at r²SCAN's structures, which began from a learned potential's search. The other methods are single points. These solution energies haven't been checked against measurements."}, {"for": ["VSi₂ (Si site)", "CoSi (Si site)"], "about": "The other methods are single points. These solution energies haven't been checked against measurements."}], "members": [{"member": "C49 TiSi₂ (Si site)", "r²SCAN": 3.01, "PBEsol": 3.01, "RPBE": 2.93, "optB86b-vdW": 2.86}, {"member": "TiSi (Si site)", "r²SCAN": 3.44, "PBEsol": 3.32, "RPBE": 3.37, "optB86b-vdW": 3.25}, {"member": "TiSi₂ (Si site)", "r²SCAN": 2.44, "PBEsol": 2.39, "RPBE": 2.42, "optB86b-vdW": 2.26}, {"member": "Ti₅Si₃ (Si site)", "r²SCAN": 2.27, "PBEsol": 2.24, "RPBE": 2.36, "optB86b-vdW": 2.2}, {"member": "VSi₂ (Si site)"}, {"member": "CoSi (Si site)"}, {"member": "CoSi₂ (Si site)", "r²SCAN": 3.46, "PBEsol": 3.32, "RPBE": 3.24, "optB86b-vdW": 3.2}, {"member": "NiSi (Si site)", "r²SCAN": 2.99, "PBEsol": 2.94, "RPBE": 2.77, "optB86b-vdW": 2.72}, {"member": "NiSi₂ (Si site)", "r²SCAN": 3.23, "PBEsol": 2.95, "RPBE": 2.72, "optB86b-vdW": 2.7}, {"member": "Ni₂Si (Si site)", "r²SCAN": 3.91, "PBEsol": 3.82, "RPBE": 3.54, "optB86b-vdW": 3.53}, {"member": "Ni₃Si (Si site)", "r²SCAN": 3.46, "PBEsol": 3.35, "RPBE": 3.13, "optB86b-vdW": 3.1}, {"member": "ZrSi₂ (Si site)", "r²SCAN": 1.84, "PBEsol": 1.9, "RPBE": 1.92, "optB86b-vdW": 1.83}, {"member": "NbSi₂ (Si site)", "r²SCAN": 2.98, "PBEsol": 2.9, "RPBE": 2.97, "optB86b-vdW": 2.79}, {"member": "MoSi₂ (Si site)", "note": "Its own record lists a doubt.", "r²SCAN": 4.1, "PBEsol": 3.92, "RPBE": 3.97, "optB86b-vdW": 3.78}, {"member": "Mo₃Si (Si site)", "r²SCAN": 3.84, "PBEsol": 3.75, "RPBE": 3.77, "optB86b-vdW": 3.63}, {"member": "Pd₂Si (Si site)", "r²SCAN": 1.68, "PBEsol": 1.91, "RPBE": 1.63, "optB86b-vdW": 1.69}, {"member": "TaSi₂ (Si site)", "r²SCAN": 3.55, "PBEsol": 3.39, "RPBE": 3.46, "optB86b-vdW": 3.28}, {"member": "WSi₂ (Si site)", "note": "Its own record lists a doubt.", "r²SCAN": 4.71, "PBEsol": 4.48, "RPBE": 4.54, "optB86b-vdW": 4.34}, {"member": "IrSi (Si site)", "r²SCAN": 2.89, "PBEsol": 2.91, "RPBE": 2.82, "optB86b-vdW": 2.68}]}, {"quantity": "the migration barrier of the guest and a vacancy as a pair, along the easiest direction, in eV", "methods_and_checks": [{"for": ["C49 TiSi₂ (Si site)", "TiSi (Si site)", "TiSi₂ (Si site)", "CoSi₂ (Si site)", "NiSi (Si site)", "NiSi₂ (Si site)", "ZrSi₂ (Si site)", "NbSi₂ (Si site)", "MoSi₂ (Si site)", "TaSi₂ (Si site)", "WSi₂ (Si site)", "IrSi (Si site)"], "about": "Calculated in the DFT code at 0 K, at r²SCAN's structures, which began from a learned potential's search. The other methods are single points. In compounds, activation energies were on average 51% off the measured ones, and 9 of 10 were too high. That misses our mark for the values."}, {"for": ["VSi₂ (Si site)", "CoSi (Si site)"], "about": "The other methods are single points. In compounds, activation energies were on average 51% off the measured ones, and 9 of 10 were too high. That misses our mark for the values."}], "members": [{"member": "C49 TiSi₂ (Si site)", "r²SCAN": 1.37, "PBEsol": 1.22, "RPBE": 1.19, "optB86b-vdW": 1.17}, {"member": "TiSi (Si site)", "note": "A host atom's hop limits the path, and atoms can take wrong sites well under its top. Cycles with two host atoms on wrong sites weren't tried, so the barrier is an upper bound. Its own record lists a doubt.", "r²SCAN": 3.79, "PBEsol": 3.82, "RPBE": 3.47, "optB86b-vdW": 3.66}, {"member": "TiSi₂ (Si site)", "r²SCAN": 1.21, "PBEsol": 1.28, "RPBE": 1.17, "optB86b-vdW": 1.16}, {"member": "VSi₂ (Si site)"}, {"member": "CoSi (Si site)"}, {"member": "CoSi₂ (Si site)", "note": "Its own record lists a doubt.", "r²SCAN": 1.97, "PBEsol": 1.89, "RPBE": 1.66, "optB86b-vdW": 1.71}, {"member": "NiSi (Si site)", "r²SCAN": 1.48, "PBEsol": 1.58, "RPBE": 1.37, "optB86b-vdW": 1.46}, {"member": "NiSi₂ (Si site)", "note": "A host atom's hop limits the path, and atoms can take wrong sites well under its top. Cycles with two host atoms on wrong sites weren't tried, so the barrier is an upper bound. Its own record lists a doubt.", "r²SCAN": 1.64, "PBEsol": 1.5, "RPBE": 1.44, "optB86b-vdW": 1.43}, {"member": "ZrSi₂ (Si site)", "r²SCAN": 1.06, "PBEsol": 1.0, "RPBE": 0.97, "optB86b-vdW": 0.97}, {"member": "NbSi₂ (Si site)", "r²SCAN": 1.3, "PBEsol": 1.35, "RPBE": 1.27, "optB86b-vdW": 1.27}, {"member": "MoSi₂ (Si site)", "note": "Its own record lists a doubt.", "r²SCAN": 1.1, "PBEsol": 1.06, "RPBE": 0.98, "optB86b-vdW": 0.99}, {"member": "TaSi₂ (Si site)", "r²SCAN": 1.48, "PBEsol": 1.49, "RPBE": 1.41, "optB86b-vdW": 1.42}, {"member": "WSi₂ (Si site)", "note": "Its own record lists a doubt.", "r²SCAN": 1.19, "PBEsol": 1.14, "RPBE": 1.07, "optB86b-vdW": 1.07}, {"member": "IrSi (Si site)", "note": "A host atom's hop limits the path, and atoms can take wrong sites well under its top. Cycles with two host atoms on wrong sites weren't tried, so the barrier is an upper bound. Its own record lists a doubt.", "r²SCAN": 1.58, "PBEsol": 1.62, "RPBE": 1.49, "optB86b-vdW": 1.55}]}, {"quantity": "the activation energy at a fixed concentration of vacancies, in eV", "methods_and_checks": [{"for": ["C49 TiSi₂ (Si site)", "TiSi (Si site)", "TiSi₂ (Si site)", "CoSi₂ (Si site)", "NiSi (Si site)", "NiSi₂ (Si site)", "ZrSi₂ (Si site)", "NbSi₂ (Si site)", "MoSi₂ (Si site)", "TaSi₂ (Si site)", "WSi₂ (Si site)", "IrSi (Si site)"], "about": "Calculated in the DFT code at 0 K, at r²SCAN's structures, which began from a learned potential's search. The other methods are single points. In compounds, activation energies were on average 51% off the measured ones, and 9 of 10 were too high. That misses our mark for the values."}, {"for": ["VSi₂ (Si site)", "CoSi (Si site)"], "about": "The other methods are single points. In compounds, activation energies were on average 51% off the measured ones, and 9 of 10 were too high. That misses our mark for the values."}], "members": [{"member": "C49 TiSi₂ (Si site)", "r²SCAN": 0.36, "PBEsol": 0.18, "RPBE": 0.26, "optB86b-vdW": 0.18}, {"member": "TiSi (Si site)", "note": "A host atom's hop limits the path, and atoms can take wrong sites well under its top. Cycles with two host atoms on wrong sites weren't tried, so the barrier is an upper bound. Its own record lists a doubt.", "r²SCAN": 2.44, "PBEsol": 2.54, "RPBE": 2.21, "optB86b-vdW": 2.4}, {"member": "TiSi₂ (Si site)", "r²SCAN": 0.44, "PBEsol": 0.51, "RPBE": 0.42, "optB86b-vdW": 0.41}, {"member": "VSi₂ (Si site)"}, {"member": "CoSi (Si site)"}, {"member": "CoSi₂ (Si site)", "note": "Its own record lists a doubt.", "r²SCAN": 0.55, "PBEsol": 0.31, "RPBE": 0.38, "optB86b-vdW": 0.38}, {"member": "NiSi (Si site)", "r²SCAN": 0.76, "PBEsol": 0.89, "RPBE": 0.69, "optB86b-vdW": 0.8}, {"member": "NiSi₂ (Si site)", "note": "A host atom's hop limits the path, and atoms can take wrong sites well under its top. Cycles with two host atoms on wrong sites weren't tried, so the barrier is an upper bound. Its own record lists a doubt.", "r²SCAN": 0.7, "PBEsol": 0.59, "RPBE": 0.58, "optB86b-vdW": 0.56}, {"member": "ZrSi₂ (Si site)", "r²SCAN": 0.68, "PBEsol": 0.56, "RPBE": 0.55, "optB86b-vdW": 0.52}, {"member": "NbSi₂ (Si site)", "r²SCAN": 0.38, "PBEsol": 0.45, "RPBE": 0.38, "optB86b-vdW": 0.4}, {"member": "MoSi₂ (Si site)", "note": "Its own record lists a doubt.", "r²SCAN": -0.17, "PBEsol": -0.05, "RPBE": -0.12, "optB86b-vdW": -0.12}, {"member": "TaSi₂ (Si site)", "r²SCAN": 0.48, "PBEsol": 0.53, "RPBE": 0.47, "optB86b-vdW": 0.48}, {"member": "WSi₂ (Si site)", "note": "Its own record lists a doubt.", "r²SCAN": -0.16, "PBEsol": -0.09, "RPBE": -0.14, "optB86b-vdW": -0.15}, {"member": "IrSi (Si site)", "note": "A host atom's hop limits the path, and atoms can take wrong sites well under its top. Cycles with two host atoms on wrong sites weren't tried, so the barrier is an upper bound. Its own record lists a doubt.", "r²SCAN": 0.86, "PBEsol": 0.92, "RPBE": 0.81, "optB86b-vdW": 0.89}]}, {"quantity": "the binding energy of the lowest pair of the guest and a vacancy, positive where they attract, in eV", "methods_and_checks": [{"for": ["C49 TiSi₂ (Si site)", "TiSi (Si site)", "TiSi₂ (Si site)", "CoSi₂ (Si site)", "NiSi (Si site)", "NiSi₂ (Si site)", "ZrSi₂ (Si site)", "NbSi₂ (Si site)", "MoSi₂ (Si site)", "TaSi₂ (Si site)", "WSi₂ (Si site)", "IrSi (Si site)"], "about": "Calculated in the DFT code at 0 K, at r²SCAN's structures, which began from a learned potential's search. The other methods are single points. In compounds, activation energies were on average 51% off the measured ones, and 9 of 10 were too high. That misses our mark for the values."}, {"for": ["VSi₂ (Si site)", "CoSi (Si site)"], "about": "The other methods are single points. In compounds, activation energies were on average 51% off the measured ones, and 9 of 10 were too high. That misses our mark for the values."}], "members": [{"member": "C49 TiSi₂ (Si site)", "r²SCAN": 1.01, "PBEsol": 1.05, "RPBE": 0.93, "optB86b-vdW": 1.0}, {"member": "TiSi (Si site)", "note": "A host atom's hop limits the path, and atoms can take wrong sites well under its top. Cycles with two host atoms on wrong sites weren't tried, so the barrier is an upper bound. Its own record lists a doubt.", "r²SCAN": 1.35, "PBEsol": 1.28, "RPBE": 1.26, "optB86b-vdW": 1.26}, {"member": "TiSi₂ (Si site)", "r²SCAN": 0.77, "PBEsol": 0.77, "RPBE": 0.75, "optB86b-vdW": 0.75}, {"member": "VSi₂ (Si site)"}, {"member": "CoSi (Si site)"}, {"member": "CoSi₂ (Si site)", "note": "Its own record lists a doubt.", "r²SCAN": 1.41, "PBEsol": 1.58, "RPBE": 1.28, "optB86b-vdW": 1.32}, {"member": "NiSi (Si site)", "r²SCAN": 0.72, "PBEsol": 0.69, "RPBE": 0.67, "optB86b-vdW": 0.66}, {"member": "NiSi₂ (Si site)", "note": "A host atom's hop limits the path, and atoms can take wrong sites well under its top. Cycles with two host atoms on wrong sites weren't tried, so the barrier is an upper bound. Its own record lists a doubt.", "r²SCAN": 0.94, "PBEsol": 0.91, "RPBE": 0.86, "optB86b-vdW": 0.87}, {"member": "ZrSi₂ (Si site)", "r²SCAN": 0.38, "PBEsol": 0.44, "RPBE": 0.42, "optB86b-vdW": 0.45}, {"member": "NbSi₂ (Si site)", "r²SCAN": 0.93, "PBEsol": 0.9, "RPBE": 0.89, "optB86b-vdW": 0.88}, {"member": "MoSi₂ (Si site)", "note": "Its own record lists a doubt.", "r²SCAN": 1.27, "PBEsol": 1.11, "RPBE": 1.11, "optB86b-vdW": 1.11}, {"member": "TaSi₂ (Si site)", "r²SCAN": 1.0, "PBEsol": 0.96, "RPBE": 0.94, "optB86b-vdW": 0.93}, {"member": "WSi₂ (Si site)", "note": "Its own record lists a doubt.", "r²SCAN": 1.35, "PBEsol": 1.23, "RPBE": 1.21, "optB86b-vdW": 1.22}, {"member": "IrSi (Si site)", "note": "A host atom's hop limits the path, and atoms can take wrong sites well under its top. Cycles with two host atoms on wrong sites weren't tried, so the barrier is an upper bound. Its own record lists a doubt.", "r²SCAN": 0.71, "PBEsol": 0.69, "RPBE": 0.68, "optB86b-vdW": 0.66}]}]}